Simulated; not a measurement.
{"formula": "BaHf2CuP4", "space_group": "Cmcm", "property": "electric field gradients and quadrupole couplings", "method": {"name": "r²SCAN", "program": "dft", "known_error": "In our tests on 74 crystals, 83 quadrupole couplings of various elements lay typically 10% from the measured ones, and within 25% four times in five, though small ones can be far off."}, "notes": ["The gradients are for atoms at rest. Vzz is the tensor's principal value of largest size. A coupling is the size of eQVzz/h, for the isotope's tabulated quadrupole moment Q (Stone, IAEA, INDC(NDS)-0833, 2021). A site's number counts its element's sites in the structure's order.", "Spin–orbit coupling is left out, which can move the gradients at and beside Hf. In our tests it moved some heavy elements' by next to nothing, and Bi's in Bi₂Se₃ by over half."], "caution": "Some of these results are doubtful; see the notes after them.", "structure": {"cell": {"a": 3.836, "b": 13.237, "c": 13.137}, "sites": [["Ba", "4c", 0, 0.1115, 0.25], ["Hf", "8f", 0, 0.3702, 0.0596], ["Cu", "4c", 0, 0.8378, 0.25], ["P", "4a", 0, 0, 0], ["P", "4c", 0, 0.4284, 0.25], ["P", "8f", 0, 0.2577, 0.6055]], "relaxed_in": "r²SCAN", "starting_structure": "a calculated one from the Alexandria database"}, "values": {"sites": {"Ba": {"Vzz_1e21_V_per_m2": -3.8, "asymmetry": 0.48, "isotope": "137Ba", "quadrupole_coupling_size_MHz": 21.7, "highest_NQR_line_MHz": 11.2}, "Hf": {"Vzz_1e21_V_per_m2": 2.35, "asymmetry": 0.39, "isotope": "177Hf", "quadrupole_coupling_size_MHz": 191, "highest_NQR_line_MHz": 40.4}, "Cu": {"Vzz_1e21_V_per_m2": -2.34, "asymmetry": 0.76, "Vzz_axis": "along a", "isotope": "63Cu", "quadrupole_coupling_size_MHz": 12.4, "highest_NQR_line_MHz": 6.79}, "P1": {"Vzz_1e21_V_per_m2": -1.7, "asymmetry": 0.5}, "P2": {"Vzz_1e21_V_per_m2": 2.0, "asymmetry": 0.53}, "P3": {"Vzz_1e21_V_per_m2": 3.09, "asymmetry": 0.11}}}, "ground_state": {"method": "r²SCAN", "program": "dft", "energy_above_hull_meV_per_atom": 52, "magnetic_order": "none"}, "notes_on_the_results": {"notes": ["By Löwdin's projections, Cu's d orbitals hold 9.63 electrons, and dxy + dx²−y² − (dxz + dyz)/2 − dz² is 0.00, with z along the axis of Vzz. These counts move charge from anions to cations, so they compare only between sites with like neighbours, and to about 0.03 electron. A positive imbalance makes Vzz more positive, but uneven p orbitals, which aren't counted, often outweigh it.", "At Ba, Hf, P1, P2 and P3, a coarser mesh of k-points may change the gradient by up to a quarter, or by 0.04 × 10²¹ V/m² where it is small."]}, "run_times": {"this_property": ["r²SCAN single point with electric field gradients, 2 runs (16 atoms): 15 s (324 k-points) and 26 s (640 k-points) on 16 vCPUs (AMD EPYC).", "r²SCAN single point (16 atoms, 324 k-points): 18 s on 16 vCPUs (AMD EPYC).", "Together these used 16 vCPU-minutes."]}}